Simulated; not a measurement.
{"formula": "Zr2Pd2GaBi", "space_group": "I-42d", "property": "surface energy and band edges", "of": {"face": "(0 0 1)", "terminations": ["2 Pd, with Zr at 1.49 Å beneath it as cut", "Zr, with GaBi at 0.08 Å beneath it as cut"]}, "method": {"name": "r²SCAN on a slab, with HSE06 for the band edges that are marked so", "program": "dft", "known_error": "In our tests on ten faces, ionisation energies were on average 0.4 eV off in HSE06 and 0.8 in r²SCAN, and up to 1.1 and 1.7 too low (MgO), and seven faces' affinities 0.3 and 0.4 eV off on average, and up to 0.9 and 1.2; the surface energy is untested."}, "notes": ["The band edges given are the crystal's own.", "The surface stress is rough: in our test on one face of a metal, it went from 0.8 to 1.9 N/m with the mesh and the thickness.", "The slab's two sides differ, so its energy and stress are their means, and any pair of numbers is in the order of the terminations.", "The slab is bare and stoichiometric. A learned potential (PET-OMat) chose its cut and starting positions, from which r²SCAN relaxed it, with its middle held. A reconstruction may have been missed.", "The remaining notes are on the crystal's structure and ground state.", "Without spin–orbit coupling, the gap in r²SCAN of a compound of Pb, Bi or Po can be far wider than the real one, as it is in PbTe and Bi₂Te₃."], "caution": "Some of these results are doubtful; see the notes after them.", "values": {"mean_surface_energy_J_per_m2": 1.66, "ionisation_energy_eV": [4.33, 4.16], "electron_affinity_eV": [3.77, 3.6], "ionisation_energy_hse06_eV": [4.31, 4.27], "electron_affinity_hse06_eV": [3.66, 3.62], "work_function_eV": [3.81, 3.64], "mean_tensile_surface_stress_averaged_over_directions_N_per_m": 2.3, "outer_atoms_move_out_from_slab_middle_A": [{"Pd": -0.15}, {"Zr": -0.12}]}, "structure": {"cell": {"a": 6.333, "c": 12.608}, "sites": [["Zr", "8c", 0, 0, 0.2434], ["Pd", "8d", 0.2371, 0.25, 0.125], ["Ga", "4a", 0, 0, 0], ["Bi", "4b", 0, 0, 0.5]], "relaxed_in": "r²SCAN", "starting_structure": "a calculated one from the Open Quantum Materials Database", "slab": {"atoms": 36, "thickness_A": 18.9, "surface_cell": {"a": 6.33, "b": 6.33, "gamma": 90.0}}}, "ground_state": {"method": "r²SCAN", "program": "dft", "energy_above_hull_meV_per_atom": 0, "magnetic_order": "none"}, "notes_on_the_results": {"notes": ["The slab has no gap, because its faces have states of their own or charge passes between them. Moments or a larger reconstruction could open a gap and lower the energy.", "HSE06 was run on a mesh that is coarse for a slab with no gap, so its band edges are less sure.", "The cut breaks 10.0 Zr–Pd (2.64 to 2.83 Å), 5.0 Pd–Bi (2.79 Å), 5.0 Pd–Ga (2.69 Å), 5.0 Zr–Bi (3.23 Å) and 5.0 Zr–Ga (3.07 Å) bonds per nm², for the two new faces together.", "The values leave out spin–orbit coupling, which takes the crystal's gap from 0.56 to 0.53 eV, and can move both band edges.", "Another cut of this face gives 1.61 J/m²."]}, "run_times": {"this_property": ["The learned potential PET-OMat, first guess at the structure, which DFT may not use (12 atoms): 9 s on 4 vCPUs (AMD EPYC).", "The learned potential PET-OMat, screening and relaxations of candidate slabs, 4 runs (at most 128 atoms): from 34 s (1 face) to 5.3 min (13 faces) on 16 vCPUs, summing to 7.6 min.", "r²SCAN single point, 18 runs: from 13 s (24 atoms, 25 k-points, cell with vacuum) to 3.7 min (36 atoms, 81 k-points, cell with vacuum) on 16 vCPUs, summing to 20 min.", "r²SCAN single point, 7 runs: from 31 s (12 atoms, 128 k-points) to 2.7 min (24 atoms, 60 k-points) on 4 vCPUs (Intel Xeon), summing to 8.2 min.", "r²SCAN relaxation in a fixed cell, 11 runs (cell with vacuum): from 19 s (24 atoms, 16 k-points, 5 steps) to 4.5 min (36 atoms, 36 k-points, 5 steps) on 16 vCPUs, summing to 11 min.", "r²SCAN single point with band energies, 4 runs (cell with vacuum): from 50 s (36 atoms, 20 k-points, bands at 20 k-points) to 3.9 min (60 atoms, 16 k-points, bands at 20 k-points) on 16 vCPUs, summing to 9.1 min.", "r²SCAN single point with band energies (12 atoms, 75 k-points, bands at 1 k-point): 23 s on 4 vCPUs (Intel Xeon).", "HSE06 single point with band energies (12 atoms, 75 k-points, bands at 1 k-point): 33 s on 16 vCPUs (Intel Xeon).", "HSE06 single point, 5 runs (cell with vacuum): from 95 s to 5.2 min (both of those: 24 atoms, 9 k-points) on 16 vCPUs, summing to 16 min.", "Together these used 18 vCPU-hours.", "These runs were for 5 cuts of its faces together."]}}